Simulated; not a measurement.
{"series": "Core levels of the products of the adsorption of the chlorosilanes on bare AlN(10-10)", "what_changes": "the number of Cl", "about": "These values are gathered from the members' own records, and the series may have further members that aren't given here. A pair of members is compared in the methods that have both. The methods disagree on it if two put it in opposite orders, each by more than any stated margin, and it's otherwise too close to tell if one is within that margin. Signs are counted likewise. A percentage is null where the mean size is within the margin. Agreement between methods doesn't show that they're right.", "quantities": [{"quantity": "Si 2p3/2 binding energy from the clean face's vacuum level, in eV", "methods_and_checks": ["Plane-wave PAW DFT in VASP 6.6.1, as the difference of total energies with and without a core hole, corrected on a surface for the hole's periodic images. Each functional takes the same structure, which r²SCAN+rVV10 in our DFT code relaxed, mostly from a learned potential's proposal. Each element's binding energies are tied to one measured line, so the functionals' agreement on their size shows little, and it's their changes between members that test them. The runs have a frozen core, and on our test molecules r²SCAN's 2p shifts of Al, Si, P and S were on average 6 to 7% larger than all-electron PySCF's, by up to 0.6 eV, and some metals' were off by as large a share or more. A small shift whose initial- and final-state parts nearly cancel can be off by a larger one. A member with unlike atoms of an element gives the sort that its note names. Unless the quantity names an element, that atom can be of another element from one member to the next, as the one that binds comes first. Outside metals each face has its own zero, its vacuum level, so a change of binding energy between faces includes that of their potentials, and spectra wouldn't show it as it stands. Members can differ in their site and coverage, and their own records have the known errors."], "members": [{"member": "SiH4", "note": "2p3/2 of Si in SiH3, bonded to 3 H, and to N of the surface; its sort is unchecked against measurements", "r²SCAN": 106.3, "HSE06": 106.33, "PBEsol": 106.22}, {"member": "SiH2Cl2", "note": "2p3/2 of Si in ClH2Si, bonded to 2 H and Cl, and to N of the surface; its sort is unchecked against measurements", "r²SCAN": 106.8, "HSE06": 106.85, "PBEsol": 106.7}, {"member": "SiHCl3", "note": "2p3/2 of Si in Cl2HSi, bonded to H and 2 Cl, and to N of the surface; its sort is unchecked against measurements", "r²SCAN": 107.55, "HSE06": 107.62, "PBEsol": 107.41}, {"member": "SiCl4", "note": "2p3/2 of Si in Cl3Si, bonded to 3 Cl, and to N of the surface; its sort is unchecked against measurements", "r²SCAN": 108.29, "HSE06": 108.37, "PBEsol": 108.09}], "agreement": {"margin": 0.1, "all methods": {"on_each_member's_sign": {"agree": 4, "disagree": 0}, "on_each_pair's_order": {"agree": 6, "disagree": 0}}, "HSE06 against r²SCAN": {"on_each_member's_sign": {"agree": 4, "disagree": 0}, "on_each_pair's_order": {"agree": 6, "disagree": 0}, "mean_difference": 0.0575, "mean_absolute_difference_as_percent_of_the_mean_size": 0.1, "mean_absolute_difference_in_changes_between_members_as_percent_of_their_mean_size": 2.5}, "PBEsol against r²SCAN": {"on_each_member's_sign": {"agree": 4, "disagree": 0}, "on_each_pair's_order": {"agree": 6, "disagree": 0}, "mean_difference": -0.13, "mean_absolute_difference_as_percent_of_the_mean_size": 0.1, "mean_absolute_difference_in_changes_between_members_as_percent_of_their_mean_size": 6.0}}}, {"quantity": "shift of the named atom's line from the free molecule's, in eV", "methods_and_checks": ["Plane-wave PAW DFT in VASP 6.6.1, as the difference of total energies with and without a core hole, corrected on a surface for the hole's periodic images. Each functional takes the same structure, which r²SCAN+rVV10 in our DFT code relaxed, mostly from a learned potential's proposal. Each element's binding energies are tied to one measured line, so the functionals' agreement on their size shows little, and it's their changes between members that test them. The runs have a frozen core, and on our test molecules r²SCAN's 2p shifts of Al, Si, P and S were on average 6 to 7% larger than all-electron PySCF's, by up to 0.6 eV, and some metals' were off by as large a share or more. A small shift whose initial- and final-state parts nearly cancel can be off by a larger one. A member with unlike atoms of an element gives the sort that its note names. Unless the quantity names an element, that atom can be of another element from one member to the next, as the one that binds comes first. Outside metals each face has its own zero, its vacuum level, so a change of binding energy between faces includes that of their potentials, and spectra wouldn't show it as it stands. Members can differ in their site and coverage, and their own records have the known errors."], "members": [{"member": "SiH4", "note": "2p3/2 of Si in SiH3, bonded to 3 H, and to N of the surface; counted from free SiH4's Si bonded to 4 H; its sort is unchecked against measurements", "r²SCAN": -0.8, "HSE06": -0.77, "PBEsol": -0.88}, {"member": "SiH2Cl2", "note": "2p3/2 of Si in ClH2Si, bonded to 2 H and Cl, and to N of the surface; counted from free SiH2Cl2's Si bonded to 2 H and 2 Cl; its sort is unchecked against measurements", "r²SCAN": -2.05, "HSE06": -2.03, "PBEsol": -2.04}, {"member": "SiHCl3", "note": "2p3/2 of Si in Cl2HSi, bonded to H and 2 Cl, and to N of the surface; counted from free SiHCl3's Si bonded to H and 3 Cl; its sort is unchecked against measurements", "r²SCAN": -1.99, "HSE06": -1.98, "PBEsol": -1.98}, {"member": "SiCl4", "note": "2p3/2 of Si in Cl3Si, bonded to 3 Cl, and to N of the surface; counted from free SiCl4's Si bonded to 4 Cl; its sort is unchecked against measurements", "r²SCAN": -1.91, "HSE06": -1.91, "PBEsol": -1.9}], "agreement": {"margin": 0.1, "all methods": {"on_each_member's_sign": {"agree": 4, "disagree": 0}, "on_each_pair's_order": {"agree": 4, "disagree": 0, "too_close_to_tell": 2}}, "HSE06 against r²SCAN": {"on_each_member's_sign": {"agree": 4, "disagree": 0}, "on_each_pair's_order": {"agree": 4, "disagree": 0, "too_close_to_tell": 2}, "mean_difference": 0.015, "mean_absolute_difference_as_percent_of_the_mean_size": 0.9, "mean_absolute_difference_in_changes_between_members_as_percent_of_their_mean_size": 2.6}, "PBEsol against r²SCAN": {"on_each_member's_sign": {"agree": 4, "disagree": 0}, "on_each_pair's_order": {"agree": 4, "disagree": 0, "too_close_to_tell": 2}, "mean_difference": -0.0125, "mean_absolute_difference_as_percent_of_the_mean_size": 1.6, "mean_absolute_difference_in_changes_between_members_as_percent_of_their_mean_size": 7.0}}}, {"quantity": "shift from the substrate's own line, of a surface atom that the species has changed, in eV", "methods_and_checks": ["Plane-wave PAW DFT in VASP 6.6.1, as the difference of total energies with and without a core hole, corrected on a surface for the hole's periodic images. Each functional takes the same structure, which r²SCAN+rVV10 in our DFT code relaxed, mostly from a learned potential's proposal. Each element's binding energies are tied to one measured line, so the functionals' agreement on their size shows little, and it's their changes between members that test them. The runs have a frozen core, and on our test molecules r²SCAN's 2p shifts of Al, Si, P and S were on average 6 to 7% larger than all-electron PySCF's, by up to 0.6 eV, and some metals' were off by as large a share or more. A small shift whose initial- and final-state parts nearly cancel can be off by a larger one. A member with unlike atoms of an element gives the sort that its note names. Unless the quantity names an element, that atom can be of another element from one member to the next, as the one that binds comes first. Outside metals each face has its own zero, its vacuum level, so a change of binding energy between faces includes that of their potentials, and spectra wouldn't show it as it stands. Members can differ in their site and coverage, and their own records have the known errors."], "members": [{"member": "SiH4", "note": "1s of surface N bonded to 3 Al, and to Si of the species; its sort is unchecked against measurements", "r²SCAN": 1.03, "HSE06": 1.02, "PBEsol": 0.95}, {"member": "SiH2Cl2", "note": "2p3/2 of surface Al bonded to 3 N, and to Cl of the species; the mean of 1 at 0.47 and 1 at 1.26 in r²SCAN; its sort is unchecked against measurements", "r²SCAN": 0.87, "HSE06": 0.89, "PBEsol": 0.81}, {"member": "SiHCl3", "note": "2p3/2 of surface Al bonded to 3 N, and to Cl of the species; the mean of 1 at 0.48 and 1 at 1.24 in r²SCAN; its sort is unchecked against measurements", "r²SCAN": 0.86, "HSE06": 0.88, "PBEsol": 0.8}, {"member": "SiCl4", "note": "2p3/2 of surface Al bonded to 3 N, and to Cl of the species; the mean of 1 at 0.44 and 1 at 1.20 in r²SCAN; its sort is unchecked against measurements", "r²SCAN": 0.82, "HSE06": 0.84, "PBEsol": 0.76}], "agreement": {"margin": 0.1, "all methods": {"on_each_member's_sign": {"agree": 4, "disagree": 0}, "on_each_pair's_order": {"agree": 3, "disagree": 0, "too_close_to_tell": 3}}, "HSE06 against r²SCAN": {"on_each_member's_sign": {"agree": 4, "disagree": 0}, "on_each_pair's_order": {"agree": 3, "disagree": 0, "too_close_to_tell": 3}, "mean_difference": 0.0125, "mean_absolute_difference_as_percent_of_the_mean_size": 2.0, "mean_absolute_difference_in_changes_between_members_as_percent_of_their_mean_size": 14.1}, "PBEsol against r²SCAN": {"on_each_member's_sign": {"agree": 4, "disagree": 0}, "on_each_pair's_order": {"agree": 3, "disagree": 0, "too_close_to_tell": 3}, "mean_difference": -0.065, "mean_absolute_difference_as_percent_of_the_mean_size": 7.3, "mean_absolute_difference_in_changes_between_members_as_percent_of_their_mean_size": 9.4}}}, {"quantity": "Cl 2p3/2 binding energy from the clean face's vacuum level, in eV", "methods_and_checks": ["Plane-wave PAW DFT in VASP 6.6.1, as the difference of total energies with and without a core hole, corrected on a surface for the hole's periodic images. Each functional takes the same structure, which r²SCAN+rVV10 in our DFT code relaxed, mostly from a learned potential's proposal. Each element's binding energies are tied to one measured line, so the functionals' agreement on their size shows little, and it's their changes between members that test them. The runs have a frozen core, and on our test molecules r²SCAN's 2p shifts of Al, Si, P and S were on average 6 to 7% larger than all-electron PySCF's, by up to 0.6 eV, and some metals' were off by as large a share or more. A small shift whose initial- and final-state parts nearly cancel can be off by a larger one. A member with unlike atoms of an element gives the sort that its note names. Unless the quantity names an element, that atom can be of another element from one member to the next, as the one that binds comes first. Outside metals each face has its own zero, its vacuum level, so a change of binding energy between faces includes that of their potentials, and spectra wouldn't show it as it stands. Members can differ in their site and coverage, and their own records have the known errors."], "members": [{"member": "SiH2Cl2", "note": "2p3/2 of Cl in ClH2Si, bonded to Si, and to Al of the surface; its sort is unchecked against measurements", "r²SCAN": 205.02, "HSE06": 204.97, "PBEsol": 205.0}, {"member": "SiHCl3", "note": "2p3/2 of Cl in Cl2HSi, bonded to Si, and to Al of the surface; its sort is unchecked against measurements", "r²SCAN": 205.26, "HSE06": 205.21, "PBEsol": 205.22}, {"member": "SiCl4", "note": "2p3/2 of Cl in Cl3Si, bonded to Si, and to Al of the surface; its sort is unchecked against measurements", "r²SCAN": 205.49, "HSE06": 205.45, "PBEsol": 205.44}], "agreement": {"margin": 0.1, "all methods": {"on_each_member's_sign": {"agree": 3, "disagree": 0}, "on_each_pair's_order": {"agree": 3, "disagree": 0}}, "HSE06 against r²SCAN": {"on_each_member's_sign": {"agree": 3, "disagree": 0}, "on_each_pair's_order": {"agree": 3, "disagree": 0}, "mean_difference": -0.0467, "mean_absolute_difference_as_percent_of_the_mean_size": 0.0, "mean_absolute_difference_in_changes_between_members_as_percent_of_their_mean_size": 2.1}, "PBEsol against r²SCAN": {"on_each_member's_sign": {"agree": 3, "disagree": 0}, "on_each_pair's_order": {"agree": 3, "disagree": 0}, "mean_difference": -0.0367, "mean_absolute_difference_as_percent_of_the_mean_size": 0.0, "mean_absolute_difference_in_changes_between_members_as_percent_of_their_mean_size": 6.4}}}]}